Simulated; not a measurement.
{"material": "amorphous SiO₂/largely crystalline HfO₂ with an oxide layer of 50% U and 50% Zr", "family": "dipole layers between amorphous silica and largely crystalline hafnia", "design": {"dopant": "U", "codopant": "Zr", "share": 50}, "added_cations_1e14_per_cm2": {"U": 3.63, "Zr": 3.63}, "method": "Learned potentials made this structure. NEP89 quenched the two films, and PET-MAD relaxed them, and then, with every mass set to 25 u, melted the middle of the stack at 5000 K, held it at 3200 K for 4.5 ps, cooled it to 1400 K in 9 ps and then to 100 K, and relaxed it. r²SCAN at 500 eV (PAW, Γ point, dipole correction) then relaxed it for up to 12 steps, towards 0.12 eV/Å. Atoms tagged 0 stayed where the potentials put them, and those tagged 2 moved as one body. The undoped stacks' and crystalline oxides' values were calculated beforehand in the DFT code, with the same PAW files. A threshold shift is the vacuum step of a blank, which is the same stack with a layer of HfO₂, less this stack's.", "check_against_measurements": "This method missed its check: for six elements, differences between mean shifts were 0.32 V off, where 0.25 was allowed and predicting no change gives 0.44. That supports a large change's direction, and not its size. The other quantities are unchecked. No measured shift was compared for U. No measured shift was compared for Zr.", "limits": "There is no silicon channel, gate metal or fixed charge, and the layer was put at the interface by hand. The potentials have no explicit long-range electrostatics. PET-MAD's energies favour large dipoles more than r²SCAN's do, so it probably exaggerates differences between layers. The slab's free faces can set its gap. The melt's height is fixed by an assumed volume for each oxide, which the added thickness mostly repeats.", "note": "This is one small glass. Its step scatters from glass to glass by 0.6 to 1.2 V, depending on the layer, so only the mean of many is a prediction. A state's shares are as the DFT code divides it among the atoms, and another division would give other shares.", "zero_of_the_shifts": "The blank only adds HfO₂ to HfO₂, which should shift nothing, yet its vacuum step lies 0.26 ± 0.05 V from that of the stack with no layer, for an unknown cause. So the zero of these shifts is unsure by about that much, and those from the blank were mostly more negative than the measured ones. This layer's mean shift is negative from the blank and positive from the stack with no layer, so the calculation doesn't show which way it moves a threshold.", "threshold_shift_of_all_cells_V": {"mean": -0.184, "standard_error": 0.067, "cells": 123, "mean_from_the_stack_with_no_layer": 0.084}, "r2SCAN": {"vacuum_step_hafnia_less_silica_eV": -0.669, "slab_gap_eV": 1.378, "highest_filled_state_shares": {"Si": 0.0, "O": 0.95, "Hf": 0.05, "U": 0.0, "Zr": 0.0}, "lowest_empty_state_shares": {"Si": 0.0, "O": 0.11, "Hf": 0.0, "U": 0.89, "Zr": 0.0}, "threshold_shift_V": -0.292, "largest_force_left_eV_per_angstrom": 0.102, "dopants": {"U": {"effective_coordination_number": 4.3, "oxygen_bond_angstrom": 2.008, "share_of_its_oxygens_on_Si": 0.21, "share_of_its_oxygens_on_Hf": 0.47}, "Zr": {"effective_coordination_number": 5.83, "oxygen_bond_angstrom": 2.106, "share_of_its_oxygens_on_Si": 0.09, "share_of_its_oxygens_on_Hf": 0.68}}, "Si_O_Si_bridges": 45, "oxygens_on_one_Si": 6, "O_O_bonds": 0}, "structure_from_the_learned_potentials": {"cell_angstrom": [10.5, 10.5, 30.0], "elements": "Si O Si O O Si Si O Si O O O O Si O Si O O O O Si O Si O O Si Si Si O O O O Si O O Si O O O Si O O O Si O Si O O O O O O O Si Si O O O O O O O Si Si Si O Si O O Si O O Hf Hf Hf Hf Hf O O O Hf Hf O Hf Hf O O O O O O Hf O O O O O O Hf Hf O Hf O O O O O O Hf O O O Hf O Hf O Hf Hf O O O O O Hf O Hf O O O O O Hf Hf O Hf Hf O O O O O O O O O O O U Zr O O O U O Zr O Zr O O O Zr O O O O O O O O O U U", "tags": "1111001010010000000001011110000101010010101000101011001100011111111100112221222221112211211212121111121211121212221211212212121212211221211121221111111111111111111111111111", "positions_angstrom": [[7.045, 4.773, 9.175], [5.273, 2.162, 11.886], [1.335, 1.565, 11.344], [9.389, 4.438, 20.697], [0.617, 8.298, 5.862], [5.634, 7.336, 8.543], [5.357, 3.748, 11.472], [6.863, 6.361, 8.992], [10.35, 7.734, 11.289], [8.092, 10.269, 7.939], [0.619, 5.64, 5.998], [4.909, 7.868, 9.869], [3.835, 1.949, 5.372], [0.667, 4.243, 6.828], [4.625, 6.351, 7.717], [8.202, 0.136, 6.344], [4.425, 3.103, 7.613], [7.179, 9.641, 5.532], [0.771, 4.534, 8.426], [8.822, 2.155, 8.573], [4.677, 1.736, 8.452], [5.766, 4.039, 9.899], [8.435, 2.931, 7.206], [2.535, 9.068, 9.942], [6.602, 4.394, 12.292], [2.328, 4.542, 11.518], [4.162, 1.158, 11.265], [1.352, 7.004, 6.458], [7.817, 1.752, 6.221], [5.42, 7.312, 5.371], [9.778, 3.491, 6.506], [10.413, 9.065, 10.364], [3.579, 0.453, 6.015], [8.643, 2.762, 11.787], [2.006, 3.444, 6.395], [3.928, 8.78, 10.763], [9.753, 10.49, 5.864], [1.272, 7.04, 8.092], [1.867, 2.826, 14.437], [5.799, 8.831, 5.937], [4.734, 10.173, 11.041], [2.869, 7.014, 5.91], [1.521, 3.158, 11.172], [7.788, 0.97, 8.987], [6.238, 1.427, 8.776], [0.658, 9.84, 6.36], [8.266, 4.711, 10.231], [2.009, 0.063, 5.805], [10.414, 6.475, 10.265], [0.725, 9.852, 7.969], [8.191, 0.562, 10.516], [9.162, 7.593, 12.401], [3.978, 0.544, 7.593], [3.627, 3.347, 6.218], [8.987, 6.476, 13.598], [1.219, 0.855, 9.899], [5.976, 8.555, 7.53], [4.214, 4.76, 5.619], [7.401, 4.099, 7.729], [3.716, 8.107, 12.227], [9.113, 5.063, 12.776], [3.849, 1.842, 9.825], [8.146, 4.255, 11.777], [1.055, 5.906, 9.253], [8.854, 1.18, 11.893], [3.914, 4.364, 11.823], [1.121, 9.792, 9.526], [10.155, 6.226, 14.753], [4.566, 9.791, 5.454], [4.319, 6.324, 6.114], [5.794, 7.705, 16.51], [2.297, 5.542, 10.224], [6.921, 4.494, 23.098], [9.508, 2.74, 24.196], [4.258, 9.743, 24.189], [2.517, 4.511, 19.051], [9.51, 9.74, 24.194], [8.361, 0.994, 24.622], [5.512, 6.241, 22.613], [2.79, 6.242, 22.809], [1.674, 4.493, 23.1], [5.436, 6.286, 20.478], [6.167, 3.464, 18.698], [2.608, 1.333, 18.265], [9.507, 6.239, 24.196], [5.552, 4.496, 24.573], [9.458, 8.087, 20.682], [1.432, 4.514, 20.936], [0.301, 7.995, 24.562], [1.028, 7.947, 17.26], [8.465, 4.943, 17.074], [1.674, 7.994, 23.092], [8.804, 7.716, 16.882], [8.36, 4.493, 24.624], [4.001, 7.572, 20.289], [0.301, 4.489, 24.57], [2.673, 6.203, 14.889], [1.319, 1.051, 21.038], [7.854, 0.867, 19.123], [2.531, 7.97, 19.113], [4.129, 1.11, 16.825], [6.923, 7.988, 23.094], [1.213, 0.564, 16.827], [2.787, 2.745, 22.812], [9.352, 0.888, 20.642], [3.691, 8.513, 15.269], [6.85, 9.559, 18.614], [0.263, 2.735, 22.614], [10.459, 2.632, 20.503], [8.042, 6.239, 22.802], [6.808, 7.756, 20.94], [5.508, 2.751, 22.613], [6.924, 0.993, 23.094], [2.787, 9.744, 22.801], [0.216, 9.849, 20.51], [5.55, 0.995, 24.561], [4.087, 6.546, 16.231], [5.296, 2.808, 20.476], [8.361, 7.986, 24.622], [1.172, 6.136, 18.951], [8.036, 2.745, 22.808], [3.111, 7.997, 24.619], [8.865, 2.671, 18.93], [4.258, 2.745, 24.199], [1.428, 7.956, 20.878], [1.672, 0.993, 23.095], [6.421, 10.266, 15.365], [3.111, 0.992, 24.62], [4.121, 4.59, 20.257], [0.26, 9.744, 22.609], [5.552, 7.994, 24.565], [7.957, 4.478, 19.175], [7.198, 6.284, 16.297], [3.11, 4.496, 24.629], [4.259, 6.244, 24.198], [10.497, 6.207, 20.618], [5.51, 9.739, 22.606], [6.676, 6.307, 18.775], [6.353, 2.725, 15.18], [6.702, 4.522, 20.938], [0.266, 6.238, 22.615], [1.295, 2.775, 18.946], [0.301, 0.988, 24.568], [8.034, 9.74, 22.812], [1.542, 5.13, 12.783], [8.13, 0.696, 13.234], [0.846, 4.648, 16.582], [0.654, 4.17, 14.551], [5.352, 2.864, 16.9], [1.721, 9.891, 19.069], [4.045, 9.207, 18.031], [9.427, 9.785, 18.734], [10.432, 9.572, 16.752], [3.378, 6.279, 18.005], [10.26, 6.179, 17.222], [6.717, 1.332, 17.426], [7.92, 1.599, 15.008], [9.46, 2.975, 14.82], [3.936, 1.634, 19.714], [0.871, 8.986, 14.768], [7.956, 8.003, 19.304], [3.419, 3.357, 17.646], [7.607, 6.593, 14.387], [6.696, 1.325, 20.683], [10.488, 1.064, 12.101], [9.188, 6.237, 19.026], [2.728, 1.024, 12.052], [9.051, 0.307, 16.19], [1.157, 7.824, 12.25], [5.483, 5.108, 16.215], [2.354, 8.071, 13.845], [5.398, 9.842, 16.844]]}, "structure_after_r2SCAN": {"cell_angstrom": [10.5, 10.5, 30.0], "elements": "Si O Si O O Si Si O Si O O O O Si O Si O O O O Si O Si O O Si Si Si O O O O Si O O Si O O O Si O O O Si O Si O O O O O O O Si Si O O O O O O O Si Si Si O Si O O Si O O Hf Hf Hf Hf Hf O O O Hf Hf O Hf Hf O O O O O O Hf O O O O O O Hf Hf O Hf O O O O O O Hf O O O Hf O Hf O Hf Hf O O O O O Hf O Hf O O O O O Hf Hf O Hf Hf O O O O O O O O O O O U Zr O O O U O Zr O Zr O O O Zr O O O O O O O O O U U", "tags": "1111001010010000000001011110000101010010101000101011001100011111111100112221222221112211211212121111121211121212221211212212121212211221211121221111111111111111111111111111", "positions_angstrom": [[7.063, 4.774, 9.18], [5.301, 2.204, 11.894], [1.387, 1.634, 11.277], [9.746, 4.678, 20.487], [0.617, 8.298, 5.862], [5.634, 7.336, 8.543], [5.376, 3.788, 11.473], [6.863, 6.361, 8.992], [10.344, 7.78, 11.193], [8.092, 10.269, 7.939], [0.619, 5.64, 5.998], [4.916, 7.89, 9.868], [3.835, 1.949, 5.372], [0.667, 4.243, 6.828], [4.625, 6.351, 7.717], [8.202, 0.136, 6.344], [4.425, 3.103, 7.613], [7.179, 9.641, 5.532], [0.771, 4.534, 8.426], [8.822, 2.155, 8.573], [4.677, 1.736, 8.452], [5.785, 4.042, 9.899], [8.435, 2.931, 7.206], [2.556, 9.09, 9.926], [6.584, 4.505, 12.288], [2.371, 4.587, 11.431], [4.191, 1.196, 11.272], [1.352, 7.004, 6.458], [7.817, 1.752, 6.221], [5.42, 7.312, 5.371], [9.778, 3.491, 6.506], [10.426, 9.126, 10.316], [3.579, 0.453, 6.015], [8.576, 2.808, 11.926], [2.006, 3.444, 6.395], [3.941, 8.81, 10.763], [9.753, 10.49, 5.864], [1.272, 7.04, 8.092], [1.834, 2.95, 14.216], [5.799, 8.831, 5.937], [4.744, 10.205, 11.043], [2.869, 7.014, 5.91], [1.568, 3.22, 11.061], [7.788, 0.97, 8.987], [6.238, 1.427, 8.776], [0.658, 9.84, 6.36], [8.282, 4.699, 10.249], [2.009, 0.063, 5.805], [10.405, 6.488, 10.218], [0.725, 9.852, 7.969], [8.193, 0.619, 10.525], [9.129, 7.684, 12.264], [3.978, 0.544, 7.593], [3.627, 3.347, 6.218], [9.039, 6.65, 13.523], [1.284, 0.896, 9.847], [5.976, 8.555, 7.53], [4.214, 4.76, 5.619], [7.401, 4.099, 7.729], [3.681, 8.177, 12.233], [9.098, 5.161, 12.815], [3.873, 1.871, 9.83], [8.132, 4.316, 11.815], [1.06, 5.912, 9.23], [8.887, 1.228, 11.886], [3.931, 4.405, 11.805], [1.16, 9.831, 9.504], [10.337, 6.501, 14.575], [4.566, 9.791, 5.454], [4.319, 6.324, 6.114], [5.856, 7.945, 16.362], [2.343, 5.603, 10.161], [7.291, 4.771, 22.864], [9.878, 3.018, 23.963], [4.628, 10.02, 23.956], [2.839, 4.775, 18.817], [9.881, 10.018, 23.96], [8.732, 1.271, 24.388], [5.882, 6.519, 22.38], [3.16, 6.52, 22.575], [2.045, 4.771, 22.867], [5.784, 6.561, 20.262], [6.557, 3.64, 18.473], [2.958, 1.58, 18.028], [9.878, 6.517, 23.962], [5.922, 4.774, 24.339], [9.802, 8.341, 20.486], [1.795, 4.787, 20.686], [0.672, 8.273, 24.329], [1.326, 8.15, 16.902], [8.741, 5.207, 16.885], [2.045, 8.271, 22.859], [9.013, 7.976, 16.818], [8.73, 4.771, 24.391], [4.332, 7.796, 19.949], [0.671, 4.766, 24.337], [2.852, 6.172, 14.672], [1.686, 1.284, 20.761], [8.214, 1.168, 18.895], [2.828, 8.23, 18.846], [4.482, 1.378, 16.575], [7.294, 8.266, 22.861], [1.62, 0.902, 16.499], [3.158, 3.023, 22.579], [9.682, 1.186, 20.437], [3.652, 8.52, 15.127], [7.079, 9.842, 18.411], [0.633, 3.013, 22.381], [10.835, 2.892, 20.283], [8.412, 6.517, 22.569], [7.142, 8.029, 20.696], [5.879, 3.029, 22.38], [7.295, 1.271, 22.861], [3.157, 10.022, 22.568], [0.495, 10.117, 20.303], [5.921, 1.272, 24.328], [4.319, 6.632, 15.968], [5.645, 3.074, 20.264], [8.732, 8.264, 24.388], [1.455, 6.406, 18.709], [8.407, 3.022, 22.574], [3.481, 8.274, 24.386], [9.247, 2.93, 18.685], [4.628, 3.022, 23.965], [1.79, 8.256, 20.612], [2.042, 1.27, 22.861], [6.707, 10.32, 15.224], [3.481, 1.269, 24.387], [4.487, 4.849, 19.96], [0.63, 10.022, 22.375], [5.922, 8.271, 24.332], [8.304, 4.702, 18.982], [7.408, 6.604, 16.324], [3.481, 4.774, 24.396], [4.63, 6.521, 23.965], [10.828, 6.46, 20.409], [5.88, 10.016, 22.372], [6.983, 6.574, 18.526], [6.528, 2.892, 14.908], [7.045, 4.794, 20.694], [0.637, 6.516, 22.382], [1.658, 3.024, 18.715], [0.672, 1.266, 24.335], [8.404, 10.018, 22.579], [1.54, 5.197, 12.664], [8.286, 0.634, 13.238], [1.024, 4.858, 16.39], [0.648, 4.293, 14.412], [5.66, 3.161, 16.672], [1.798, 10.121, 18.665], [4.186, 9.678, 17.915], [9.637, 10.045, 18.578], [10.856, 9.914, 16.62], [3.619, 6.524, 17.733], [10.506, 6.434, 17.043], [7.109, 1.565, 17.074], [8.029, 1.66, 14.948], [9.569, 3.06, 14.738], [4.313, 1.905, 19.436], [1.02, 9.372, 14.538], [8.316, 8.3, 19.094], [3.724, 3.627, 17.372], [7.727, 6.858, 14.38], [7.057, 1.604, 20.441], [10.523, 1.188, 12.013], [9.477, 6.487, 18.865], [2.749, 1.107, 12.035], [9.458, 0.604, 16.138], [1.132, 7.836, 12.182], [5.793, 5.29, 16.078], [2.271, 7.997, 13.819], [5.676, 10.101, 16.752]]}, "run_times": ["melt and quench of 2 cells with the learned potential PET-MAD, 64 runs (172 atoms): 4,223 to 6,069 s each on 4 vCPUs (AMD EPYC).", "r²SCAN relaxation, 127 runs (172 atoms): 439 to 5,403 s each on 16 vCPUs (AMD EPYC, Intel Xeon).", "HSE06 single point, 4 runs (172 atoms): 706 to 1,193 s each on 16 vCPUs (AMD EPYC, Intel Xeon)."]}